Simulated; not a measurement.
{"formula": "DyCo2Ge2", "space_group": "I4/mmm", "property": "Raman spectrum", "method": {"name": "harmonic modes at Γ, from force constants by displacements in r²SCAN", "program": "Our DFT code, with our own scripts for the modes and their symmetries", "known_error": "In our tests on 8 metals, half of 23 measured Raman lines were met within 2.1%, but three were 13 to 15% off."}, "notes": ["Only a few kinds of bond are examined in naming a mode's motion, so it may also stretch others.", "The lines' areas aren't calculated.", "The magnetic order has less symmetry than the atoms, and the modes are averaged over its domains, so any splitting that it causes is left out.", "Scattering by magnons is left out.", "The k-points can move a metal's low modes far: in our tests a denser mesh raised one by half in one metal, and made a large imaginary one real in another.", "Our tests of these vibrations against measurement had no crystal with a partly filled 4f shell in the core.", "The remaining notes are on the crystal's structure and ground state.", "Dy is calculated as trivalent, with its 4f electrons held in the core, so their moment and levels are left out. Its PAW file is pslibrary's, regenerated with an added f projector that was set by agreement with VASP.", "r²SCAN can give a metal moments that are too large, or that the real one lacks, and can choose the wrong order."], "caution": "Some of these results are doubtful; see the notes after them.", "values": {"lines_allowed_by_symmetry": 4, "strongest_line_cm-1": null, "strongest_line_percent_of_area": null, "strongest_line_efficiency_1e-9_per_cm_per_sr": null, "total_efficiency_1e-9_per_cm_per_sr": null, "lines": [{"frequency_cm-1": 140, "symmetry": "Eg", "kinetic_energy_and_motion": "Ge 63%, Co 37%"}, {"frequency_cm-1": 206, "symmetry": "B1g", "kinetic_energy_and_motion": "Co 100%"}, {"frequency_cm-1": 247, "symmetry": "A1g", "kinetic_energy_and_motion": "Ge 100%"}, {"frequency_cm-1": 297, "symmetry": "Eg", "kinetic_energy_and_motion": "Co 63%, Ge 37%; stretches Co–Ge"}], "optical_modes_by_where_symmetry_allows_them": {"Raman": "A1g + B1g + 2Eg", "infrared": "2A2u + 2Eu"}}, "structure": {"cell": {"a": 3.996, "c": 9.828}, "sites": [["Dy", "2a", 0, 0, 0], ["Co", "4d", 0, 0.5, 0.25], ["Ge", "4e", 0, 0, 0.3698]], "relaxed_in": "r²SCAN", "starting_structure": "a calculated one from the Materials Project"}, "ground_state": {"method": "r²SCAN", "program": "our DFT code", "energy_above_hull_meV_per_atom": 0, "magnetic_order_without_4f_moments": "antiferromagnetic"}, "notes_on_the_results": {"notes": ["In r²SCAN the crystal has no gap, so any laser would be in resonance.", "A separate calculation of its harmonic spectrum, by frozen waves, found no imaginary mode at its own wavevectors.", "The remaining notes are on the crystal's structure and ground state.", "In its magnetic order, a distortion strains the crystal by up to 1.1%, which is averaged out in the structure that is given."]}, "run_times": {"this_property": ["Our DFT code, r²SCAN finite-difference Γ-point phonons with their ground state (10 atoms, 560 k-points, spin-polarised): 20 min on 16 vCPUs (Intel Xeon)."]}}